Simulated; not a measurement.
{"series": "Ta adatoms on Cu(111), under strain", "what_changes": "the biaxial strain", "about": "These values are gathered from the members' own records, and the series may have further members that aren't given here. A pair of members is compared in the methods that have both. The methods disagree on it if two put it in opposite orders, each by more than any stated margin, and it's otherwise too close to tell if one is within that margin. Signs are counted likewise. A percentage is null where the mean size is within the margin. Agreement between methods doesn't show that they're right.", "quantities": [{"quantity": "barrier for hopping, in the easiest direction, in eV", "methods_and_checks": [{"for": ["3% of biaxial compression", "1.5% of biaxial compression", "1.5% of biaxial tension", "3% of biaxial tension"], "about": "Plane-wave PAW in the DFT code. Sites and paths were searched on a learned potential that was corrected to each member's first method, and were converged in every semilocal one, while any hybrid's values are single points. A barrier for hopping is the highest saddle on the lowest route that was found from the adatom's lowest site to a copy of it, less that site's energy. On flat faces, mostly of metals, r²SCAN+rVV10's barriers have a median error of 26% against 87 measurements, which misses our mark of 20%. No strained, capped, alloyed or partly covered metal was among them."}, {"for": ["no strain"], "about": "Plane-wave PAW in the DFT code. Sites and paths were searched on a learned potential that was corrected to each member's first method, and were converged in every semilocal one, while any hybrid's values are single points. A barrier for hopping is the highest saddle on the lowest route that was found from the adatom's lowest site to a copy of it, less that site's energy. On flat faces, mostly of metals, r²SCAN+rVV10's barriers have a median error of 26% against 87 measurements, which misses our mark of 20%."}], "members": [{"member": "3% of biaxial compression", "r²SCAN+rVV10": 0.035, "PBEsol": 0.039, "RPBE": 0.038}, {"member": "1.5% of biaxial compression", "r²SCAN+rVV10": 0.031, "PBEsol": 0.05, "RPBE": 0.037}, {"member": "no strain", "r²SCAN+rVV10": 0.027, "PBEsol": 0.05, "RPBE": 0.037}, {"member": "1.5% of biaxial tension", "r²SCAN+rVV10": 0.032, "PBEsol": 0.053, "RPBE": 0.044}, {"member": "3% of biaxial tension", "r²SCAN+rVV10": 0.051, "PBEsol": 0.07, "RPBE": 0.063}], "agreement": {"margin": 0.02, "all methods": {"on_each_member's_sign": {"agree": 5, "disagree": 0}, "on_each_pair's_order": {"agree": 0, "disagree": 0, "too_close_to_tell": 10}}, "PBEsol against r²SCAN+rVV10": {"on_each_member's_sign": {"agree": 5, "disagree": 0}, "on_each_pair's_order": {"agree": 0, "disagree": 0, "too_close_to_tell": 10}, "mean_difference": 0.0172, "mean_absolute_difference_as_percent_of_the_mean_size": 48.9, "mean_absolute_difference_in_changes_between_members_as_percent_of_their_mean_size": null}, "RPBE against r²SCAN+rVV10": {"on_each_member's_sign": {"agree": 5, "disagree": 0}, "on_each_pair's_order": {"agree": 1, "disagree": 0, "too_close_to_tell": 9}, "mean_difference": 0.0086, "mean_absolute_difference_as_percent_of_the_mean_size": 24.4, "mean_absolute_difference_in_changes_between_members_as_percent_of_their_mean_size": null}}}, {"quantity": "adsorption energy, in eV", "methods_and_checks": ["Plane-wave PAW in the DFT code. Sites and paths were searched on a learned potential that was corrected to each member's first method, and were converged in every semilocal one, while any hybrid's values are single points. An adsorption energy is from the clean slab and the free atom, and is negative where the atom binds. Against 26 measured adsorption energies of metal atoms, nearly all on metals, r²SCAN+rVV10's median error is 26% (0.53 eV; always guessing the measured median gives 15%), and it binds too strongly in 21. That misses our mark of 10%."], "members": [{"member": "3% of biaxial compression", "r²SCAN+rVV10": -4.02, "PBEsol": -4.534, "RPBE": -3.261}, {"member": "1.5% of biaxial compression", "r²SCAN+rVV10": -4.063, "PBEsol": -4.558, "RPBE": -3.276}, {"member": "no strain", "r²SCAN+rVV10": -4.079, "PBEsol": -4.58, "RPBE": -3.331}, {"member": "1.5% of biaxial tension", "r²SCAN+rVV10": -4.116, "PBEsol": -4.619, "RPBE": -3.345}, {"member": "3% of biaxial tension", "r²SCAN+rVV10": -4.112, "PBEsol": -4.623, "RPBE": -3.327}], "agreement": {"margin": 0.02, "all methods": {"on_each_member's_sign": {"agree": 5, "disagree": 0}, "on_each_pair's_order": {"agree": 5, "disagree": 0, "too_close_to_tell": 5}}, "PBEsol against r²SCAN+rVV10": {"on_each_member's_sign": {"agree": 5, "disagree": 0}, "on_each_pair's_order": {"agree": 8, "disagree": 0, "too_close_to_tell": 2}, "mean_difference": -0.505, "mean_absolute_difference_as_percent_of_the_mean_size": 12.4, "mean_absolute_difference_in_changes_between_members_as_percent_of_their_mean_size": 19.9}, "RPBE against r²SCAN+rVV10": {"on_each_member's_sign": {"agree": 5, "disagree": 0}, "on_each_pair's_order": {"agree": 5, "disagree": 0, "too_close_to_tell": 5}, "mean_difference": 0.77, "mean_absolute_difference_as_percent_of_the_mean_size": 18.9, "mean_absolute_difference_in_changes_between_members_as_percent_of_their_mean_size": 43.2}}}]}